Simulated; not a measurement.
{"formula": "Cs2CdGe3Se8", "space_group": "P2_12_12_1", "property": "relaxed structure and ground state", "method": {"name": "SCAN", "program": "VASP 6.6.1", "in_general": "The crystal is relaxed with density functional theory in VASP, a plane-wave PAW code, using SCAN, a meta-GGA functional, with spin. DFT starts from a learned potential's guess (PET-MAD or PET-OMat) where that lies near the starting structure, and from the starting structure too where the guess goes far. A few collinear magnetic orders are tried wherever a moment survives, and the relaxation keeps the starting symmetry unless such an order lowers it. All this is at 0 K, for perfectly ordered crystals, without zero-point energy, spin–orbit coupling, a Hubbard U or long-range dispersion forces. VASP gives the energies, forces and stresses, and our own optimiser moves the atoms and the cell, with the stress corrected for the finite cutoff."}, "values": {"volume_Å3_per_atom": 32.48, "density_g_per_cm3": 4.48, "formation_energy_eV_per_atom": -0.718, "band_gap_eV": 1.82, "least_direct_gap_eV": 1.83, "magnetic_order": "none"}, "structure": {"cell": {"a": 7.774, "b": 12.996, "c": 18.002}, "sites": [["Cs", "4a", 0.2265, 0.1971, 0.3477], ["Cs", "4a", 0.2436, 0.122, 0.948], ["Cd", "4a", 0.0166, -0.0021, 0.6526], ["Ge", "4a", 0.019, 0.5303, 0.3455], ["Ge", "4a", 0.2345, 0.5512, 0.6765], ["Ge", "4a", 0.2407, 0.5567, 0.0174], ["Se", "4a", 0.0033, 0.9194, 0.263], ["Se", "4a", 0.0026, 0.4094, 0.4486], ["Se", "4a", 0.0054, 0.1233, 0.7686], ["Se", "4a", 0.0131, 0.1185, 0.5329], ["Se", "4a", 0.213, 0.3735, 0.6388], ["Se", "4a", 0.2248, 0.1343, 0.1511], ["Se", "4a", 0.2319, 0.3784, 0.0536], ["Se", "4a", 0.2401, 0.3654, 0.8424]], "relaxed_in": "SCAN", "starting_structure": "a measured one from the Crystallography Open Database", "before_relaxation": {"space_group": "P2_12_12_1", "cell": {"a": 7.705, "b": 12.682, "c": 17.821}, "sites": [["Cs", "4a", 0.2319, 0.1877, 0.3469], ["Cs", "4a", 0.2455, 0.1227, 0.9483], ["Cd", "4a", 0.0206, 0.0009, 0.6529], ["Ge", "4a", 0.0205, 0.527, 0.3455], ["Ge", "4a", 0.2355, 0.5508, 0.6759], ["Ge", "4a", 0.2397, 0.5618, 0.0166], ["Se", "4a", 0.002, 0.9136, 0.2626], ["Se", "4a", 0.0029, 0.4026, 0.4477], ["Se", "4a", 0.0079, 0.1244, 0.7716], ["Se", "4a", 0.0149, 0.1254, 0.5337], ["Se", "4a", 0.2187, 0.3691, 0.6398], ["Se", "4a", 0.2219, 0.1349, 0.1502], ["Se", "4a", 0.2316, 0.3803, 0.0514], ["Se", "4a", 0.2381, 0.3667, 0.8421]]}}, "measured": ["Measured at an unlisted temperature: a = 7.705 Å, b = 12.682 Å and c = 17.821 Å (Morris et al., Chemistry of Materials, 2013; COD 4001810). The relaxed volume is 4.4% larger. In the measured cell, the relaxed fractional coordinates put every atom within 0.13 Å of its measured place. One Cs atom's nearest Cs in the measured crystal lies at 4.33 Å, and in the relaxed one those two lie 4.53 Å apart. Either the calculation or the measurement may be at fault, since published coordinates are often much less sure than the cell."], "notes_on_the_results": {"notes": ["Relaxed Cs₂CdGe₃Se₈: space group P2_12_12_1, 56 atoms in the primitive cell, 32.48 Å³ per atom, 4.48 g/cm³", "Neighbours: Cs1 has 10 Se at 3.63 to 4.47 Å and 5 Ge at 4.43 to 4.73 Å [1 more Se at 4.87 Å]. Cs2 has 9 Se at 3.66 to 3.98 Å. Cd has 4 Se (2 at 2.64, 1 at 2.65 and 1 at 2.66 Å) [CdSe₄ tetrahedron, angles 99 to 116°]. Ge1, Ge2 and Ge3 have 4 Se at 2.31 to 2.43 Å [GeSe₄ tetrahedron, angles 96 to 117°]. Se1 and Se7 have 2 Ge at 2.39 to 2.43 Å (83 to 102° apart) and 3 Cs at 3.80 to 4.29 Å. Se2 has 2 Ge at 2.39 and 2.43 Å (103° apart) and 3 Cs (1 at 3.73, 1 at 3.84 and 1 at 4.47 Å). Se3 and Se6 have 1 Ge at 2.31 to 2.33 Å, 1 Cd at 2.64 to 2.65 Å (Ge–Se–Cd 97 to 104°) and 2 Cs at 3.63 to 3.81 Å. Se4 has 1 Ge at 2.32 Å, 1 Cd at 2.66 Å (Ge–Se–Cd 97°) and 3 Cs (1 at 3.86, 1 at 3.91 and 1 at 3.96 Å). Se5 has 2 Ge at 2.39 and 2.41 Å (83° apart) and 2 Cs at 3.90 and 4.10 Å. Se8 has 1 Ge at 2.31 Å, 1 Cd at 2.64 Å (Ge–Se–Cd 103°) and 1 Cs at 3.69 Å. The shortest Ge–Ge distance is 3.19 Å and Cd–Ge 3.71 Å.", "Formation energy: −0.718 eV per atom, from bcc Cs (space group Im-3m), hcp Cd (space group P6_3/mmc), Ge (space group Fd-3m) and trigonal Se (space group P3_121).", "Magnetism: no moments survive from a start with parallel spins.", "Band gap (SCAN): 1.82 eV, indirect, from a point near k = (0, 0.33, 0) to Γ. At their nearest, the two edges' k-points lie 0.16 Å⁻¹ apart. The least direct gap is 1.83 eV, at Γ. Here k is in the reciprocal axes of the conventional cell."]}, "run_times": {"this_calculation": ["The learned potential PET-MAD, first guess at the structure, which DFT may not use (56 atoms): 22 s on 4 vCPUs (AMD EPYC).", "VASP, SCAN single point, 2 runs (56 atoms): 22 min (4 k-points, spin-polarised, light settings) and 39 min (12 k-points) on 16 vCPUs.", "The learned potential PET-OMat, finite-difference Hessian to precondition DFT's relaxation (56 atoms): 22 s on 4 vCPUs (AMD EPYC).", "VASP, SCAN relaxation (56 atoms, 4 k-points, 3 steps): 38 min on 32 vCPUs (AMD EPYC).", "VASP, SCAN single point with band energies (56 atoms, 6 k-points, bands at 45 k-points): 68 min on 32 vCPUs (Intel Xeon).", "Together these used 73 vCPU-hours."]}}